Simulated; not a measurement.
{"formula": "Sr2BiAmO6", "space_group": "P2_1/c", "property": "relaxed structure and formation energy", "method": {"name": "r²SCAN", "program": "dft", "known_error": "On compounds of Pa to Cm in our tests, with or without rVV10, it missed over 50 measured formation enthalpies by 0.07 to 0.08 eV per atom and 147 volumes by 2.2% on average."}, "notes": ["DFT took every step of the relaxation. No distortion of lower symmetry was looked for, except any that an order of spins or orbitals brings, so the crystal may be unstable against one.", "The values with spin–orbit coupling rest on a further run, with no atom moved and the spins started along c. All the others leave it out. With Pa to Cm we haven't tested the coupling's effect on the formation energy against measurement, and it can differ much between functionals and between programs.", "The hull is built from a list of measured and predicted phases of these elements, in the same method. Most of those were relaxed by a learned potential and then loosely by DFT, which in a few left the potential's cell as it was.", "In our tests the cohesive energies of Th to Cm missed by up to 1 eV per atom.", "Without spin–orbit coupling, which lowers free atoms of Tl, Pb, Bi and Po, the cohesive energy is too high.", "The density takes Am's mass number as 243.", "A label such as O1 counts that element's sites, in the structure's order.", "Nearly all the compounds of Am from which the hull is built are copies of like elements' compounds, so a missing competing phase is likelier than usual.", "A partly filled 5f shell has several states in r²SCAN, and a calculation can end in one that is up to 0.1 eV per atom above the lowest, with another gap and another ranking of the magnetic orders. In our tests against measurement, r²SCAN bound trivalent americium too weakly, by about 0.8 eV for each Am atom, and tetravalent by 0.4. So it can make americium divalent where it really isn't.", "The moments on americium are the spins alone, without the orbital moment. In trivalent americium, the usual kind, the orbital moment cancels the spin, so americium may really have no moment.", "Americium has no stable isotope, so this crystal is radioactive.", "Its gap is called direct or indirect in the zone of the magnetic cell, which is twice as large as the crystal's primitive cell and folds its bands. r²SCAN puts the filled 5f levels of americium too high and the empty ones too low, so the real gap may be much wider than r²SCAN's, as it was by 1.5 to 2 eV in our tests of three dioxides.", "With spin–orbit coupling a gap in r²SCAN is usually too narrow, so it needn't be nearer the real one than the gap without.", "r²SCAN can choose the wrong magnetic order, or give one to a crystal that really has none."], "caution": "Some of these results are doubtful; see the notes after them.", "values": {"formation_energy_eV_per_atom": -2.543, "energy_above_hull_meV_per_atom": 0, "cohesive_energy_eV_per_atom": 5.06, "band_gap_eV": 0.98, "gap_is_direct": true, "least_direct_gap_eV": 0.98, "density_g_per_cm3": 7.68, "volume_Å3_per_atom": 15.64, "magnetic_order": "antiferromagnetic", "kind_of_order_is_decided_in_this_method": true, "net_moment_μB_per_formula_unit": 0.0, "formation_energy_with_spin_orbit_eV_per_atom": -2.548, "band_gap_with_spin_orbit_eV": 0.87, "dimensions_of_bonding": 3, "is_polar": false, "nearest_neighbours_Å": {"Am–O": 2.14, "Bi–O": 2.31, "Sr–O": 2.5}, "neighbours": {"Sr": "8 O at 2.50 to 3.08 Å [1 more O at 3.58 Å]", "Bi": "6 O (2 at 2.31 and 4 at 2.32 Å) [BiO₆ octahedron, angles 87 to 93°]", "Am": "6 O (2 at 2.14, 2 at 2.15 and 2 at 2.16 Å) [AmO₆ octahedron]", "O1": "1 Am at 2.14 Å, 1 Bi at 2.31 Å and 3 Sr (1 at 2.54, 1 at 2.84 and 1 at 3.03 Å)", "O2": "1 Am at 2.16 Å, 1 Bi at 2.32 Å and 3 Sr (1 at 2.53, 1 at 2.80 and 1 at 3.08 Å)", "O3": "1 Am at 2.15 Å, 1 Bi at 2.32 Å and 2 Sr at 2.50 and 2.61 Å"}, "shortest_distances_of_other_pairs_Å": {"Sr–Bi": 3.49, "Sr–Am": 3.5}, "lowest_mixture_of_other_formulas": [{"formula": "Sr2Bi2O5", "space_group": "Pnma", "share_of_atoms": 0.3, "formation_energy_eV_per_atom": -2.13, "structure_is_from": "the Materials Project"}, {"formula": "Sr4Am2O9", "space_group": "P2_1/c", "share_of_atoms": 0.25, "formation_energy_eV_per_atom": -2.936, "structure_is_by_analogy": true}, {"formula": "Sr4Bi2O9", "space_group": "P2_1/c", "share_of_atoms": 0.25, "formation_energy_eV_per_atom": -2.206, "structure_is_by_analogy": true}, {"formula": "AmO2", "space_group": "Fm-3m", "share_of_atoms": 0.2, "formation_energy_eV_per_atom": -3.092}], "energy_above_that_mixture_meV_per_atom": 0}, "structure": {"cell": {"a": 5.972, "b": 6.147, "c": 10.403, "beta": 125}, "sites": [["Sr", "4e", 0.2356, 0.0495, 0.7489], ["Bi", "2a", 0, 0, 0], ["Am", "2d", 0.5, 0, 0.5], ["O", "4e", 0.1593, 0.1935, 0.4478], ["O", "4e", 0.2497, 0.7133, 0.4407], ["O", "4e", 0.366, 0.0428, 0.2604]], "relaxed_in": "r²SCAN", "before_relaxation": {"source": "a guess, made by putting other elements into another crystal's structure, with its cell estimated from like compounds, by learned potentials and a fit to DFT's volumes", "space_group": "P2_1/c", "cell": {"a": 5.94, "b": 6.115, "c": 10.364, "beta": 124.95}, "sites": [["Sr", "4e", 0.2374, 0.0476, 0.7504], ["Bi", "2a", 0, 0, 0], ["Am", "2d", 0.5, 0, 0.5], ["O", "4e", 0.1377, 0.215, 0.4459], ["O", "4e", 0.2356, 0.696, 0.4497], ["O", "4e", 0.3372, 0.0363, 0.2393]]}}, "notes_on_the_results": {"notes": ["Through its 8 O, Sr shares faces with 1 Bi and 1 Am, edges with 4 Sr, 2 Bi and 2 Am, and corners with 6 Sr, 1 Bi and 1 Am. Through its 6 O, Bi shares faces with 2 Sr, edges with 4 Sr, and corners with 2 Sr and 6 Am. Through its 6 O, Am shares faces with 2 Sr, edges with 4 Sr, and corners with 2 Sr and 6 Bi.", "The formation energy is relative to fcc Sr (ferromagnetic in r²SCAN, unlike the real metal; the moments lower that metal by about 8 meV per Sr atom), rhombohedral Bi, distorted double hcp Am (antiferromagnetic in r²SCAN, unlike the real metal) and O₂ molecules.", "Another structure of this formula, one built by analogy with a form of Sr₂EuBiO₆, in space group Pn-3, lies 47 meV per atom above the crystal.", "The relaxed crystal is itself among the listed phases, one built by analogy with a form of Sr₂EuBiO₆.", "Spin–orbit coupling changes the gap by at most a third, and on average narrows the direct gaps by under a third of the least one, so the bands are taken not to be inverted by it. Its band edges weren't searched for again with spin–orbit coupling, so its gap with that may be too wide."]}, "run_times": {"relaxation_and_ground_state": ["r²SCAN single point, 4 runs (20 atoms, spin-polarised): from 51 s (40 k-points, light settings) to 2.3 min (36 k-points) on 4 vCPUs (Intel Xeon), summing to 5.7 min.", "r²SCAN single point, 11 runs (spin-polarised): from 10 s (20 atoms, 36 k-points, light settings) to 97 s (20 atoms, 192 k-points) on 16 vCPUs, summing to 8.4 min.", "r²SCAN relaxation, 3 runs (spin-polarised): from 63 s (40 atoms, 32 k-points, 2 steps) to 16 min (20 atoms, 126 k-points, 11 steps) on 16 vCPUs, summing to 18 min.", "r²SCAN single point with band energies, 3 runs (40 atoms, spin-polarised): from 58 s (24 k-points, bands at 12 k-points) to 93 s (60 k-points, bands at 5 k-points) on 16 vCPUs, summing to 3.9 min.", "r²SCAN+SOC single point with band energies (40 atoms, 24 k-points, bands at 12 k-points): 5.5 min on 16 vCPUs (AMD EPYC).", "Together these used 10 vCPU-hours."]}}